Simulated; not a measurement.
{"formula": "HfGa", "space_group": "I4_1/amd", "property": "electric field gradients and quadrupole couplings", "method": {"name": "r²SCAN", "program": "dft", "known_error": "In our tests on 74 crystals, 83 quadrupole couplings of various elements lay typically 10% from the measured ones, and within 25% four times in five, though small ones can be far off."}, "notes": ["The gradients are for atoms at rest. Vzz is the tensor's principal value of largest size. A coupling is the size of eQVzz/h, for the isotope's tabulated quadrupole moment Q (Stone, IAEA, INDC(NDS)-0833, 2021).", "Spin–orbit coupling is left out, which can move the gradients at and beside Hf. In our tests it moved some heavy elements' by next to nothing, and Bi's in Bi₂Se₃ by over half."], "caution": "Some of these results are doubtful; see the notes after them.", "structure": {"origin_choice": 2, "cell": {"a": 3.821, "c": 20.182}, "sites": [["Hf", "8e", 0, 0.25, 0.0727], ["Ga", "8e", 0, 0.25, 0.21]], "relaxed_in": "r²SCAN", "starting_structure": "a calculated one from the Alexandria database"}, "values": {"sites": {"Hf": {"Vzz_1e21_V_per_m2": -5.55, "asymmetry": 0.21, "isotope": "177Hf", "quadrupole_coupling_size_MHz": 452, "highest_NQR_line_MHz": 96.4}, "Ga": {"Vzz_1e21_V_per_m2": -2.69, "asymmetry": 0.82, "Vzz_axis": "at right angles to c", "isotope": "69Ga", "quadrupole_coupling_size_MHz": 11.1, "highest_NQR_line_MHz": 6.16}}}, "ground_state": {"method": "r²SCAN", "program": "dft", "energy_above_hull_meV_per_atom": 0, "magnetic_order": "none"}, "notes_on_the_results": {"notes": ["By Löwdin's projections, Ga's p orbital along the axis of Vzz holds 0.92 electrons, and the two across it 0.83 each on average. These counts move charge from anions to cations, so they compare only between sites with like neighbours, and to about 0.03 electron. In our tests an imbalance of under 0.2 electron followed the gradient poorly.", "At Hf, a coarser mesh of k-points may change the gradient by up to a quarter, or by 0.04 × 10²¹ V/m² where it is small.", "Where the asymmetry is near 1, Vzz's sign and axis say little."]}, "run_times": {"this_property": ["r²SCAN single point with electric field gradients (8 atoms, 2,700 k-points): 40 s on 16 vCPUs (Intel Xeon).", "r²SCAN single point with electric field gradients (8 atoms, 1,600 k-points): 59 s on 4 vCPUs (Intel Xeon).", "r²SCAN single point (8 atoms, 675 k-points): 38 s on 4 vCPUs (Intel Xeon).", "Together these used 17 vCPU-minutes."]}}